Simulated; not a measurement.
{"formula": "Ba2(CN2)F2", "space_group": "P-3m1", "property": "elastic stiffness", "method": {"name": "r²SCAN, from the stresses under strains of about 1% with the atoms relaxed, at 0 K", "program": "dft", "known_error": "In our tests of r²SCAN on semiconductors and insulators without moments, the bulk modulus was typically 6% from the measured one (167 crystals), and the shear modulus 4%, mostly too high (57)."}, "notes": ["The constants are the independent ones, in Voigt's notation, with x along a and y in the plane of a and b.", "The remaining notes are on the crystal's structure and ground state.", "The gap in r²SCAN is typically 20 to 30% too narrow, by our tests."], "caution": "Some of these results are doubtful; see the notes after them.", "structure": {"cell": {"a": 4.349, "c": 8.614}, "sites": [["Ba", "2d", "1/3", "2/3", 0.2908], ["C", "1a", 0, 0, 0], ["N", "2c", 0, 0, 0.143], ["F", "2d", "1/3", "2/3", 0.5984]], "relaxed_in": "r²SCAN", "starting_structure": "a calculated one, made by putting other elements into a structure from the Materials Project or the Crystallography Open Database and relaxing it with the learned potential PET-OMat"}, "values": {"bulk_modulus_GPa": null, "shear_modulus_GPa": null, "young_modulus_GPa": null, "poisson_ratio": null, "elastically_stable": false, "elastic_constants_GPa": {"C11": 80.5, "C12": 38.8, "C13": 41.6, "C33": 88.3, "C44": -1.1, "C14": -0.3}, "density_g_per_cm3": 4.15}, "ground_state": {"method": "r²SCAN", "program": "dft", "energy_above_hull_meV_per_atom": 6, "magnetic_order": "none"}, "notes_on_the_results": {"notes": ["The crystal is mechanically unstable, and has no moduli: the strain ε₄ lowers its energy. That strain's stiffness is so near zero that a small error could reverse this."]}, "run_times": {"this_property": ["r²SCAN relaxation in a fixed cell for the elastic constants, 4 runs (7 atoms, 196 k-points): from 10 s (4 steps) to 13 s (5 steps) on 16 vCPUs (AMD EPYC), summing to 44 s.", "r²SCAN relaxation in a fixed cell for the elastic constants (7 atoms, 196 k-points, 1 step): 6 s on 4 vCPUs (AMD EPYC).", "Together these used 12 vCPU-minutes."]}}